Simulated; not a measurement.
{"material": "amorphous Sn₆₁Al₂₁Mg₁₈ oxide", "family": "amorphous oxide semiconductors", "design": {"base": "Sn", "second": "Al", "second_percent": 21, "third": "Mg", "third_percent": 18, "fourth": null, "fourth_percent": 0}, "nominal_atomic_percent": {"Al": 7.73, "Mg": 6.63, "O": 63.17, "Sn": 22.47}, "method": "The learned potential PET-MAD-S 1.6 cooled 6 melts of about 103 atoms (starting temperature 3400 to 3600 K) at 75 to 78 K/ps, with its pressure corrected to DFT's, to 45% of their starting temperature, and then to 300 K in a few ps. r²SCAN+rVV10 then relaxed each glass's atoms and volume at 0 K. Springs kept the hot anions from pairing. So fast a quench leaves more disorder than a real glass has, and the composition may really crystallise or unmix. VASP then calculated the cells in r²SCAN+rVV10 at one k-point, without spin. A cell counts as relaxed if no force is over 0.15 eV/Å. A learned potential proposes how the ions follow a strain or a field, and directions in which it slides are pinned. That can leave one cell's modulus a fifth too high. The moduli are Voigt's averages, an upper bound. Neighbours are counted within 1.32 times the cation's usual distance to its three nearest anions, and their means are over the cations. The mean bond length averages each kind of bond's median. The formation energy is from the elements' crystals and molecules, whose runs had their own cutoff and k-meshes, with no correction. The electrons' responses are plain r²SCAN's. The spectrum is of independent electrons on a finer mesh, with the empty bands raised by HSE06's shift. Tauc's line is fitted where α is 30,000 to 200,000 per cm, and no gap is given where it ends well below the cells' lowest transitions. The index is at 633 nm, from ε∞ in a finite field, with that spectrum's dispersion.", "check_against_measurements": {"summary": "Against measurements on dense films and bulk glasses of oxides and oxynitrides, this method's mean error, and its root-mean-square error in a change, were: density 1% low and 5% (45 cases); Young's modulus 18% low and 21% (29 cases); index 1% high and 3% (34 cases); dielectric constant κ 3% low and 37% (76 cases); Tauc gap 13% low and 23% (31 cases, and 1 with no value). Over amorphous materials of all sorts, they were 1% high and 2% for 50 bond lengths, and 1% high and 13% for 53 coordination numbers. No formation energy or thermal conductivity was compared.", "properties": {"density": {"bar": "met", "least_change_taken_as_resolved": "12%"}, "Young's modulus": {"bar": "missed, with an error in a change of 21% (23% among films), against a bar of 11% and 64% for predicting no change", "least_change_taken_as_resolved": "26%"}, "refractive index": {"bar": "missed, with an error in a change of 4.1% among films, against a bar of 3.5% and 19% for predicting no change", "least_change_taken_as_resolved": "7%"}, "dielectric constant κ": {"bar": "missed, with an error in a change of 37% (45% among films), against a bar of 15% and 90% for predicting no change", "least_change_taken_as_resolved": "57%"}, "mean bond length": {"bar": "missed, with an error in a change of 2.7% among films, against a bar of 2% and 22% for predicting no change", "least_change_taken_as_resolved": "4%"}, "mean coordination number": {"bar": "missed, with an error in a change of 13% (15% among films), against a bar of 10% and 69% for predicting no change", "least_change_taken_as_resolved": "17%"}}}, "density_g_per_cm3": {"mean": 5.599, "standard_error": 0.03, "cells": 6}, "youngs_modulus_gpa": {"mean": 139.985, "standard_error": 6.014, "cells": 6}, "refractive_index": {"mean": 1.955, "standard_error": 0.011, "cells": 4}, "static_dielectric_constant": {"mean": 13.739, "standard_error": 0.275, "cells": 4}, "tauc_gap_ev": {"mean": 2.794, "standard_error": 0.096, "cells": 4}, "mean_coordination": {"mean": 5.471, "standard_error": 0.035, "cells": 6}, "mean_bond_length_angstrom": {"mean": 2.017, "standard_error": 0.003, "cells": 6}, "formation_energy_ev_per_atom": {"mean": -2.186, "standard_error": 0.007, "cells": 6}, "reuss_lower_bound_on_youngs_modulus_gpa": 132.437, "neighbours": {"Al": {"O": {"number": 4.75, "median_distance_angstrom": 1.831}}, "Mg": {"O": {"number": 5.22, "median_distance_angstrom": 2.048}}, "O": {"Al": {"number": 0.586, "median_distance_angstrom": 1.831}, "Mg": {"number": 0.55, "median_distance_angstrom": 2.048}, "Sn": {"number": 2.057, "median_distance_angstrom": 2.062}}, "Sn": {"O": {"number": 5.797, "median_distance_angstrom": 2.062}}}, "spectrum": {"note": "Near and below the gap it includes the defect states that so fast a quench leaves.", "photon_energy_ev": [1.8, 2.3, 2.8, 3.3, 3.8, 4.3, 4.8, 5.3, 5.8], "epsilon_2": [0.0, 0.012, 0.024, 0.115, 0.402, 0.665, 0.974, 1.251, 1.453]}, "notes_on_the_results": {"remarks": ["HSE06's highest filled and lowest empty levels at Γ, which may be a defect's, lie 2.99, 2.24, 2.43, 2.95 eV apart in the cells. It puts the six levels on each side of the gap 1.14 eV further apart, on average, than r²SCAN does.", "Tauc's line is fitted to the cells' mean r²SCAN spectrum of independent electrons, raised by that much, where α is 30,000 to 200,000 cm⁻¹. α first reaches 10,000 cm⁻¹ at 3.35 eV and 100,000 cm⁻¹ at 4.70 eV.", "The cells' own indices are 1.938, 1.983, 1.964, 1.937, and those cells' mean density is 5.591 g/cm³."]}, "run_times": ["melt and quench on the learned potential PET-MAD-S 1.6 (with VASP's single points, to correct its pressure), 6 runs (101 to 103 atoms): 3,691 to 4,917 s each on 16 vCPUs (AMD EPYC).", "r²SCAN+rVV10 relaxation in VASP, 6 runs (101 to 103 atoms): 361 to 2,819 s each on 16 vCPUs (AMD EPYC).", "r²SCAN response to a field in VASP, 4 runs (101 to 103 atoms): 1,392 to 2,432 s each on 16 vCPUs (AMD EPYC, Intel Xeon).", "r²SCAN+rVV10 force constants in VASP, 4 runs (101 to 103 atoms): 781 to 900 s each on 16 vCPUs (AMD EPYC).", "r²SCAN+rVV10 elastic constants in VASP, 6 runs (101 to 103 atoms): 916 to 1,452 s each on 16 vCPUs (AMD EPYC, Intel Xeon).", "HSE06 levels in VASP, 4 runs (101 to 103 atoms): 197 to 339 s each on 16 vCPUs (AMD EPYC, Intel Xeon).", "r²SCAN optical spectrum in VASP, 4 runs (101 to 103 atoms): 1,327 to 2,115 s each on 16 vCPUs (AMD EPYC, Intel Xeon)."]}